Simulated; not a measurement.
{"material": "HfO2 with Ni on 3.12% of the cation sites and compensating vacancies on 1.56% of the O sites, stress-free", "series": ["HfO2 with 1 X on cation sites and 1 anion vacancy, in a cell of 32 formula units, stress-free: the element X changes", "HfO2 with n Ni on cation sites and n anion vacancies, in a cell of 32 formula units, stress-free: the number n changes", "Fluorite oxides with 1 Ni on cation sites and 1 anion vacancy, in a cell of 32 formula units, stress-free: the host changes"], "method": "Plane-wave PAW DFT in our DFT code, with static nuclei, in a neutral periodic cell of 32 formula units, Hf31NiO63. Structures were searched with the learned potential PET-MAD, which also proposed the steps, and relaxed on r²SCAN+rVV10's forces at the k-point (¼, ¼, ¼). Values in r²SCAN, PBEsol and LDA are each relaxed again in that functional, on its own lattice, and HSE06's are single points on the r²SCAN+rVV10 structures. Energies, gaps and charges are taken on four k-points that include Γ, after a search for lower electronic states, which also tries spin in the main method, and in the others if the gap is narrow. A gap is between the last filled and the first empty level there, a defect's included. The smooth cutoff is centred at 570 eV, or 510 eV in HSE06. The cell's edges are free and its angles held. The polar phase's long axis is a, its polar and spacer layers alternate along b, and its polar axis is c. Space groups are those of the pure oxides. The starting state was tested for a plateau by relaxing its atoms further, towards 0.001 eV/Å, and then its cell if they moved, and any fall of over 0.5 meV per formula unit was kept. The reversed states and any minimum on a route weren't tested so. The cations are in one fixed quasi-random arrangement. The moments of Ni start high and parallel, and there is no Hubbard U. Coordinations are Hoppe's effective ones, with their weighted bond lengths. The dopants' and vacancies' sites aren't searched again in the reversed state, so it can differ in energy. Uniform reversal is a climbing elastic band on which the rows of anions along c are held in step, as is the ions' net shift along a and b. The atoms are otherwise free. A barrier is its top over the starting state. That top wasn't tested for a second unstable direction, so a lower way may lie beside it. The polarisation is half the charge that a reversal moves along c, by Berry phases. Those phases, and the images' and the reversed state's energies, are at (¼, ¼, ¼). The steepest slope is the field along c at which the band's own path would run downhill throughout. Nothing is relaxed in a field, so it only estimates the intrinsic coercive field. Real films switch by nuclei and moving walls, at lower fields. The free path holds no atoms, and its barrier depends on the cell's size. It was searched with PET-MAD, on which its way between the saddles rests. The other methods have only the saddle that is highest in the main one.", "known_errors": ["The checks against measurements give mean differences, for r²SCAN+rVV10 unless another method is named. Our marks were set beforehand. A value's is in brackets, and changes between compositions or stresses have to be within 50% of their size, with 80% going the right way.", "The polarisation by the tetragonal route, against spontaneous ones inferred from Y-doped HfO2 films: 12% off on 3 values (mark 20%). This met our marks.", "That polarisation, against √3 times the remanent one of (111) HfO2 films with Ce, Y or Zr: 2.1 times as large on 5 values (mark 20%); the changes are 46% off; 2 of 2 go the right way. This missed our marks. A remanent value counts only the part of a film that is polar and switches.", "The steepest slope of a uniform reversal's energy against its polarisation, on the route where it's least, against the coercive fields along c of (111) HfO2 films with Ce, Y or Zr: 7.7 times as large on 5 values (mark 50%). This missed our marks. Films switch by nuclei and moving walls.", "Barriers have no measured values. Other dopants weren't checked, nor the effects of vacancies or strain.", "VASP's r²SCAN+rVV10 differs by 4% on 22 barriers (of 74 meV per formula unit on average).", "In undoped crystals, on 24 barriers (of 106 meV per formula unit on average), the differences from the RPA are 5% for r²SCAN+rVV10, 7% for r²SCAN, 5% for PBEsol, 9% for LDA and 12% for HSE06.", "The free path is searched twice, the second time harder, and the lower sound one is kept. ", "Our DFT code warns that the Berry phases' mesh is coarse, but 2×2×4 k-points changed 15 polarisations by 0.3% at most.", "Another quasi-random arrangement of the dopants changed 48 uniform barriers by 11% on average, and 37 meV per formula unit at most."], "starting_state": {"r²SCAN+rVV10": {"a_b_c_A": [5.228, 5.014, 5.055], "volume_per_cation_site_A3": 33.12, "by_element": {"Ni": {"coordination": 4.8, "bond_A": 2.037, "bader_charge_e": 1.28}, "Hf": {"coordination": 6.7, "bond_A": 2.127, "bader_charge_e": 2.73}, "O": {"coordination": 3.4, "bond_A": 2.124, "bader_charge_e": -1.36}}, "mean_anion_shifts_from_fluorite_A": {"tetragonal_along_a": 0.347, "polar_along_c": 0.27, "antipolar_along_c": 0.279}, "moment_muB": 2.0}, "gap_eV": {"r²SCAN+rVV10": 2.66, "HSE06": 4.59}}, "uniform_reversal": {"by the tetragonal structure": {"motion": "The threefold oxygens go back through their fluorite sites, and the same layers end polar.", "barrier_meV_per_formula_unit": {"r²SCAN+rVV10": 72.2, "r²SCAN": 72.5, "PBEsol": 69.6, "LDA": 66.9, "HSE06": 68.9}, "polarisation_uC_per_cm2": {"r²SCAN+rVV10": 50.2, "r²SCAN": 48.3, "PBEsol": 50.4, "LDA": 52.8}, "steepest_slope_as_a_field_there_and_back_MV_per_cm": {"r²SCAN+rVV10": [25.3, 13.6], "r²SCAN": [25.6, 13.8], "PBEsol": [24.7, 13.1], "LDA": [25.6, 13.2]}, "reversed_state's_energy_meV_per_formula_unit": {"r²SCAN+rVV10": 19.7, "r²SCAN": 20.7, "PBEsol": 20.4, "LDA": 20.0}, "r²SCAN+rVV10": {"tetragonal_minimum": "a distorted one, in which only 52% of the Hf and Zr that could have eight bonds keep them", "anions'_mean_travel_against_the_cations_A": 0.542, "effective_charge_of_an_anion_over_that_travel_e": -1.95, "images": {"charge_switched_uC_per_cm2": [0.0, 6.3, 11.7, 20.3, 29.5, 41.9, 51.3, 57.6, 69.0, 77.1, 85.2, 93.6, 100.3], "energy_meV_per_formula_unit": [0.0, 14.4, 41.8, 63.9, 72.0, 64.8, 58.6, 63.0, 70.1, 64.1, 45.0, 23.2, 19.7], "largest_force_left_eV_per_A": 0.07}}, "top": {"r²SCAN+rVV10": {"a_b_c_A": [5.183, 5.051, 5.055], "volume_per_cation_site_A3": 33.08, "by_element": {"Ni": {"coordination": 4.5, "bond_A": 2.061, "bader_charge_e": 1.3}, "Hf": {"coordination": 6.4, "bond_A": 2.123, "bader_charge_e": 2.73}, "O": {"coordination": 3.2, "bond_A": 2.122, "bader_charge_e": -1.37}}, "mean_anion_shifts_from_fluorite_A": {"tetragonal_along_a": 0.288, "polar_along_c": 0.105, "antipolar_along_c": 0.077}, "moment_muB": 2.0}, "gap_eV": {"r²SCAN+rVV10": 3.01, "HSE06": 5.14}}}, "with the layers changing roles": {"motion": "The spacer layers turn polar as the polar ones turn into spacers. Halfway is the Pbcn structure, or the tetragonal one where the antipolar shift vanishes.", "barrier_meV_per_formula_unit": {"r²SCAN+rVV10": 99.0, "r²SCAN": 73.0, "PBEsol": 96.8, "LDA": 139.3, "HSE06": 60.4}, "HSE06_along_the_band": {"about": "The r²SCAN+rVV10 top is image 8, where the start is 0. HSE06 was run on each inner image whose r²SCAN+rVV10 energy over the start is positive and exceeds 80% of HSE06's at that top, and its highest counts as its top. Its own path wasn't relaxed.", "energy_by_image_meV_per_formula_unit": {"2": 34.1, "3": 50.3, "4": 47.2, "5": 26.6, "6": 11.8, "7": 31.0, "8": 57.2, "9": 60.4, "10": 47.1}}, "another_way": "In r²SCAN+rVV10 this band keeps an antipolar shift halfway, as the Pbcn structure does. A second band to the same state, begun by the tetragonal structure, has a barrier of 82.2 meV per formula unit. So this route's other values aren't for the lowest way to that state.", "polarisation_uC_per_cm2": {"r²SCAN+rVV10": 50.5, "r²SCAN": 48.4, "PBEsol": 50.5, "LDA": 53.1}, "steepest_slope_as_a_field_there_and_back_MV_per_cm": {"r²SCAN+rVV10": [17.9, 15.3], "r²SCAN": [18.6, 14.4], "PBEsol": [17.4, 14.5], "LDA": [23.0, 19.5]}, "reversed_state's_energy_meV_per_formula_unit": {"r²SCAN+rVV10": 19.8, "r²SCAN": 20.1, "PBEsol": 22.0, "LDA": 24.1}, "antipolar_shift_near_halfway_A": {"r²SCAN+rVV10": 0.4, "r²SCAN": 0.4, "PBEsol": 0.4, "LDA": 0.39}, "r²SCAN+rVV10": {"anions'_mean_travel_against_the_cations_A": 0.544, "effective_charge_of_an_anion_over_that_travel_e": -1.95, "images": {"charge_switched_uC_per_cm2": [0.0, 9.7, 20.5, 29.9, 37.8, 45.8, 50.5, 54.7, 63.4, 70.7, 80.1, 91.3, 101.0], "energy_meV_per_formula_unit": [0.0, 16.3, 54.8, 83.3, 92.2, 84.7, 78.2, 87.7, 99.1, 92.1, 67.2, 33.7, 19.8], "largest_force_left_eV_per_A": 0.08}}, "top": {"r²SCAN+rVV10": {"a_b_c_A": [5.494, 4.994, 5.12], "volume_per_cation_site_A3": 35.12, "by_element": {"Ni": {"coordination": 4.9, "bond_A": 2.029, "bader_charge_e": 1.3}, "Hf": {"coordination": 5.7, "bond_A": 2.081, "bader_charge_e": 2.73}, "O": {"coordination": 2.9, "bond_A": 2.082, "bader_charge_e": -1.36}}, "mean_anion_shifts_from_fluorite_A": {"tetragonal_along_a": 0.476, "polar_along_c": -0.083, "antipolar_along_c": 0.31}, "moment_muB": 2.0}, "gap_eV": {"r²SCAN+rVV10": 2.54, "HSE06": 4.5}}}, "across the cation planes": {"motion": "The threefold oxygens go on through a plane of cations, by the Pbcm structure. That moves charge the opposite way to the other two routes.", "barrier_meV_per_formula_unit": {"r²SCAN+rVV10": 165.2, "r²SCAN": 177.6, "PBEsol": 167.1, "LDA": 163.6, "HSE06": 193.3}, "polarisation_uC_per_cm2": {"r²SCAN+rVV10": 67.5, "r²SCAN": 68.8, "PBEsol": 67.4, "LDA": 67.0}, "steepest_slope_as_a_field_there_and_back_MV_per_cm": {"r²SCAN+rVV10": [17.1, 17.2], "r²SCAN": [17.9, 17.9], "PBEsol": [17.3, 17.4], "LDA": [17.5, 17.5]}, "reversed_state's_energy_meV_per_formula_unit": {"r²SCAN+rVV10": 0.0, "r²SCAN": 0.0, "PBEsol": 0.0, "LDA": -0.1}, "r²SCAN+rVV10": {"anions'_mean_travel_against_the_cations_A": 0.704, "effective_charge_of_an_anion_over_that_travel_e": -2.02, "images": {"charge_switched_uC_per_cm2": [0.0, 8.1, 19.2, 33.7, 50.4, 67.5, 86.4, 103.0, 116.9, 127.2, 135.1], "energy_meV_per_formula_unit": [0.0, 12.2, 45.8, 97.1, 145.7, 165.1, 141.9, 91.4, 42.5, 11.6, 0.0], "largest_force_left_eV_per_A": 0.06}}, "top": {"r²SCAN+rVV10": {"a_b_c_A": [5.253, 4.971, 4.961], "volume_per_cation_site_A3": 32.39, "by_element": {"Ni": {"coordination": 4.9, "bond_A": 2.017, "bader_charge_e": 1.29}, "Hf": {"coordination": 6.1, "bond_A": 2.11, "bader_charge_e": 2.72}, "O": {"coordination": 3.1, "bond_A": 2.096, "bader_charge_e": -1.36}}, "mean_anion_shifts_from_fluorite_A": {"tetragonal_along_a": 0.352, "polar_along_c": 0.61, "antipolar_along_c": 0.61}, "moment_muB": 2.0}, "gap_eV": {"r²SCAN+rVV10": 2.42, "HSE06": 4.52}}}}, "easiest_uniform_route": {"r²SCAN+rVV10": "by the tetragonal structure", "r²SCAN": "by the tetragonal structure or with the layers changing roles (within 2 meV)", "PBEsol": "by the tetragonal structure", "LDA": "by the tetragonal structure", "HSE06": "with the layers changing roles", "note": "r²SCAN+rVV10 counts the second band with the layers changing roles. The other methods have only the first bands."}, "lowest_free_path_found": {"search": "PET-MAD relaxed 14 paths, towards 3 reversed states. The one that was kept, by its r²SCAN+rVV10 top, began as the route across the cation planes, taken by single rows of oxygen. It has 8 high summits in PET-MAD, of which r²SCAN+rVV10 refined 2. No path began from the second, lower band with the layers changing roles, which might have led to a lower one.", "barrier_meV_per_formula_unit": {"r²SCAN+rVV10": 57.0, "r²SCAN": 62.0, "PBEsol": 57.4, "LDA": 57.0}, "PET-MAD": {"deepest_well_on_the_way_under_both_polar_states_meV_per_formula_unit": 10}, "r²SCAN+rVV10": {"barrier_eV_per_cell": 1.82, "barrier_over_the_lowest_uniform_one": 0.79, "rows_of_oxygen_at_the_top": {"under a fifth of the way": 0, "on their way": 3, "over four fifths of the way": 5}}, "top": {"r²SCAN+rVV10": {"a_b_c_A": [5.213, 4.985, 5.05], "volume_per_cation_site_A3": 32.81, "by_element": {"Ni": {"coordination": 4.6, "bond_A": 2.044, "bader_charge_e": 1.29}, "Hf": {"coordination": 6.6, "bond_A": 2.126, "bader_charge_e": 2.72}, "O": {"coordination": 3.4, "bond_A": 2.122, "bader_charge_e": -1.36}}, "mean_anion_shifts_from_fluorite_A": {"tetragonal_along_a": 0.316, "polar_along_c": 0.807, "antipolar_along_c": 0.79}, "moment_muB": 2.0}, "gap_eV": {"r²SCAN+rVV10": 2.56, "HSE06": 4.52}}}, "changes": {"from": "HfO2, stress-free", "the barrier to uniform reversal by the tetragonal structure, in meV per formula unit": {"r²SCAN+rVV10": -13.4, "r²SCAN": -12.1, "PBEsol": -10.2, "LDA": -12.0, "HSE06": -11.3, "methods_agree_on_the_sign": "yes"}, "the barrier to uniform reversal with the layers changing roles, in meV per formula unit": {"r²SCAN+rVV10": 6.2, "r²SCAN": 7.5, "PBEsol": 6.5, "LDA": 4.7, "HSE06": 8.4, "methods_agree_on_the_sign": "yes"}, "the barrier to uniform reversal across the cation planes, in meV per formula unit": {"r²SCAN+rVV10": -2.5, "r²SCAN": -4.4, "PBEsol": -3.4, "LDA": -2.6, "HSE06": -6.8, "methods_agree_on_the_sign": "yes"}, "the barrier on the lowest free path found, in meV per formula unit": {"r²SCAN+rVV10": -3.9, "r²SCAN": -3.4, "PBEsol": -2.6, "LDA": -2.7, "methods_agree_on_the_sign": "yes"}, "the polarisation that reverses by the tetragonal structure, in μC/cm²": {"r²SCAN+rVV10": -3.7, "r²SCAN": -3.9, "PBEsol": -4.0, "LDA": -4.1, "methods_agree_on_the_sign": "yes"}, "the polarisation that reverses across the cation planes, in μC/cm²": {"r²SCAN+rVV10": -0.7, "r²SCAN": -0.5, "PBEsol": -0.3, "LDA": -0.4, "methods_agree_on_the_sign": "too close to tell"}}, "r²SCAN+rVV10_structure_at_the_top_by_the_tetragonal_structure": {"cell_A": [[10.366, 0.0, 0.0], [0.0, 10.101, 0.0], [0.0, 0.0, 10.11]], "fractional_positions": {"Ni": "0.9907 0.0036 0.0180", "Hf": "0.0019 0.0043 0.5148; 0.9988 0.2443 0.2615; 0.0042 0.2399 0.7758; 0.0028 0.4971 0.0144; 0.0114 0.4973 0.5062; 0.9976 0.7555 0.2509; 0.0053 0.7368 0.7468; 0.2426 0.0031 0.2573; 0.2391 0.9946 0.7705; 0.2580 0.2375 0.0093; 0.2552 0.2407 0.5111; 0.2409 0.5040 0.2548; 0.2410 0.4955 0.7631; 0.2536 0.7576 0.0132; 0.2556 0.7515 0.5083; 0.5178 0.0046 0.0094; 0.5104 0.0059 0.5094; 0.4924 0.2449 0.2584; 0.4892 0.2485 0.7528; 0.5001 0.4955 0.0144; 0.5014 0.5013 0.5089; 0.4895 0.7414 0.2626; 0.4867 0.7447 0.7592; 0.7515 0.0039 0.2612; 0.7408 0.0125 0.7567; 0.7570 0.2480 0.0089; 0.7586 0.2539 0.5102; 0.7502 0.4963 0.2626; 0.7465 0.5067 0.7610; 0.7406 0.7413 0.0235; 0.7595 0.7452 0.5108", "O": "0.1591 0.1573 0.1641; 0.1024 0.1343 0.4034; 0.1474 0.1307 0.6534; 0.1089 0.1175 0.9066; 0.0879 0.3976 0.1624; 0.1627 0.3866 0.4062; 0.0881 0.3827 0.6557; 0.1532 0.3686 0.9030; 0.1415 0.6354 0.1253; 0.1010 0.6289 0.3756; 0.1464 0.6277 0.6293; 0.0888 0.6020 0.8684; 0.0983 0.8962 0.1419; 0.1585 0.8832 0.3935; 0.0960 0.8800 0.6379; 0.1327 0.8570 0.8836; 0.4002 0.1139 0.1354; 0.3555 0.1139 0.3885; 0.3938 0.1162 0.6361; 0.3588 0.1173 0.8849; 0.3445 0.3685 0.1433; 0.4088 0.3614 0.3992; 0.3406 0.3624 0.6469; 0.4034 0.3703 0.8927; 0.3907 0.6191 0.1345; 0.3516 0.6176 0.3839; 0.3945 0.6156 0.6351; 0.3398 0.6262 0.8828; 0.3433 0.8604 0.1612; 0.4156 0.8588 0.4139; 0.3356 0.8566 0.6617; 0.4053 0.8700 0.9091; 0.6507 0.1276 0.1352; 0.6056 0.1373 0.3843; 0.6433 0.1437 0.6350; 0.6055 0.1436 0.8867; 0.5941 0.3794 0.1524; 0.6579 0.3934 0.4069; 0.5886 0.3985 0.6601; 0.6617 0.4009 0.9107; 0.6396 0.6261 0.1531; 0.6017 0.6432 0.4039; 0.6475 0.6470 0.6527; 0.5894 0.6455 0.9063; 0.5946 0.8821 0.1616; 0.6704 0.9014 0.4230; 0.5819 0.9032 0.6746; 0.6820 0.9033 0.9199; 0.8990 0.1191 0.1459; 0.8555 0.1218 0.3936; 0.8957 0.1216 0.6444; 0.8582 0.1147 0.8928; 0.8466 0.3669 0.1465; 0.9047 0.3711 0.3952; 0.8391 0.3716 0.6491; 0.9020 0.3719 0.8956; 0.8910 0.6229 0.1245; 0.8507 0.6283 0.3733; 0.8971 0.6196 0.6216; 0.8458 0.6591 0.8719; 0.8469 0.8666 0.1452; 0.9111 0.8666 0.4027; 0.8463 0.8646 0.6729"}}, "run_times": ["tighter r²SCAN+rVV10 relaxations of the phases in our DFT code, 6 runs (95 atoms): 152 to 1,064 s each on 8 vCPUs (AMD EPYC, Intel Xeon).", "one route's r²SCAN+rVV10 relaxations and elastic bands in our DFT code, with starts and steps from PET-MAD, 5 runs (95 atoms): 2,224 to 4,593 s each on 8 vCPUs (AMD EPYC).", "a search for paths with PET-MAD, and its r²SCAN+rVV10 saddles in our DFT code, 2 runs (95 atoms): 2,688 to 2,756 s each on 16 vCPUs (AMD EPYC).", "r²SCAN+rVV10 single points in our DFT code, with a search for lower electronic states and Bader charges (95 atoms): 872 s on 16 vCPUs (AMD EPYC).", "the phases, bands and saddle relaxed again in r²SCAN, in our DFT code, with steps from PET-MAD (95 atoms): 4,730 s on 8 vCPUs (AMD EPYC).", "tighter r²SCAN relaxations of the phases in our DFT code (95 atoms): 1,051 s on 8 vCPUs (AMD EPYC).", "r²SCAN single points in our DFT code, with a search for lower electronic states (95 atoms): 1,044 s on 16 vCPUs (AMD EPYC).", "the phases, bands and saddle relaxed again in PBEsol, in our DFT code, with steps from PET-MAD (95 atoms): 4,160 s on 8 vCPUs (AMD EPYC).", "tighter PBEsol relaxations of the phases in our DFT code (95 atoms): 2,288 s on 8 vCPUs (Intel Xeon).", "PBEsol single points in our DFT code, with a search for lower electronic states (95 atoms): 851 s on 16 vCPUs (Intel Xeon).", "the phases, bands and saddle relaxed again in LDA, in our DFT code, with steps from PET-MAD (95 atoms): 4,687 s on 8 vCPUs (AMD EPYC).", "tighter LDA relaxations of the phases in our DFT code (95 atoms): 1,509 s on 8 vCPUs (Intel Xeon).", "LDA single points in our DFT code, with a search for lower electronic states (95 atoms): 827 s on 16 vCPUs (AMD EPYC).", "HSE06 single points in our DFT code, with a search for lower electronic states (95 atoms): 23,436 s on 16 vCPUs (Intel Xeon Platinum 8488C).", "r²SCAN+rVV10 single points in our DFT code, with a search for lower electronic states and Berry phases (95 atoms): 3,340 s on 16 vCPUs (AMD EPYC).", "r²SCAN single points in our DFT code, with a search for lower electronic states and Berry phases (95 atoms): 2,499 s on 16 vCPUs (AMD EPYC).", "PBEsol single points in our DFT code, with a search for lower electronic states and Berry phases (95 atoms): 3,145 s on 16 vCPUs (Intel Xeon).", "LDA single points in our DFT code, with a search for lower electronic states and Berry phases (95 atoms): 3,676 s on 16 vCPUs (Intel Xeon).", "r²SCAN+rVV10 single points in our DFT code, with a search for lower electronic states (95 atoms): 356 s on 16 vCPUs (Intel Xeon).", "HSE06 single points in our DFT code, with a search for lower electronic states (95 atoms): 255 s on one H100."]}